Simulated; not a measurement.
{"formula": "SrSiO3", "space_group": "P-1", "property": "refractive index and optical absorption", "method": {"name": "r²SCAN by independent particles, moved to HSE06's gap, without excitons, local fields, phonons or spin–orbit coupling", "program": "dft", "known_error": "In our tests on 54 crystals with direct gaps over 1.2 eV, it missed the refractive index measured below the gap by 3% on average, while Abbe numbers were about a quarter too high, and absorption near the edge was often only half the measured."}, "notes": ["The onsets share the error of HSE06's gap. In our tests on 19 crystals other than halides to which it gave over 6 eV, HSE06 missed the measured gap, mostly an edge of absorption, by 0.65 eV on average, and was usually too narrow.", "The remaining notes are on the crystal's structure and ground state.", "A real form can lie above another if it is made at high pressure or temperature. DFT can also misrank two forms, as r²SCAN puts rutile above anatase, and hcp Co above bcc.", "The gap in r²SCAN is typically 20 to 30% too narrow, by our tests."], "caution": "The crystal's structure or ground state is in some doubt; see the notes after the results.", "structure": {"cell": {"a": 6.944, "b": 6.957, "c": 9.706, "alpha": 69.55, "beta": 83.26, "gamma": 75.48}, "sites": [["Sr", "2i", 0.0788, 0.4124, 0.3374], ["Sr", "2i", 0.2401, 0.2511, 0.9976], ["Sr", "2i", 0.4129, 0.7704, 0.3489], ["Si", "2i", 0.0444, 0.018, 0.7045], ["Si", "2i", 0.2692, 0.7698, 0.9787], ["Si", "2i", 0.3849, 0.6636, 0.7071], ["O", "2i", 0.032, 0.7413, 0.3943], ["O", "2i", 0.1336, 0.6035, 0.0555], ["O", "2i", 0.1364, 0.1009, 0.2611], ["O", "2i", 0.1372, 0.9938, 0.8621], ["O", "2i", 0.2342, 0.894, 0.6222], ["O", "2i", 0.2732, 0.4757, 0.7377], ["O", "2i", 0.3823, 0.8372, 0.0824], ["O", "2i", 0.4254, 0.3718, 0.4003], ["O", "2i", 0.4403, 0.6866, 0.8613]], "relaxed_in": "r²SCAN", "starting_structure": "a calculated one from the Materials Project"}, "values": {"refractive_index_at_long_wavelengths": 1.64, "electronic_permittivity": 2.68, "refractive_index_at_589_nm": 1.65, "birefringence_at_long_wavelengths": 0.007, "birefringence_at_589_nm": 0.007, "abbe_number": 70, "onset_of_direct_absorption_at_1_per_μm_eV": 6.85, "onset_above_band_gap_eV": 0.66, "onset_of_direct_absorption_at_10_per_μm_eV": 7.94, "direct_absorption_at_589_nm_per_μm": 0, "efficiency_of_an_ideal_solar_cell_0.5_μm_thick_by_direct_absorption_percent": 0.0}, "measured": ["Measured on SrSiO3 (monoclinic): refractive index 1.637 (at 589 nm, larger of two listed indices).", "Measured on SrSiO3 (monoclinic): refractive index 1.599 (at 589 nm, smaller of two listed indices)."], "ground_state": {"method": "r²SCAN", "program": "dft", "energy_above_hull_meV_per_atom": 16, "magnetic_order": "none"}, "notes_on_the_results": {"notes": ["Every transition is moved up by 1.04 eV, which makes the least direct gap 6.19 eV, as in HSE06. That is also its band gap.", "The transition across r²SCAN's least direct gap, at Γ, is weak: its Kane energy 2|p|²/m is 0.05 eV, as a mean over polarisations. The first transition at that point whose mean Kane energy is 1 eV or more lies 0.63 eV higher.", "Direct absorption that is under 1 per μm, but can still matter in a thick piece, begins at the least direct gap of 6.19 eV.", "Some polarisation reaches 1 per μm at 6.74 eV, and at 6.92 eV all of them do, a spread of 0.18 eV.", "Up to 13 eV, the mean ε₂, smoothed, has a peak of 3.1 at 11.3 eV.", "The remaining notes are on the crystal's structure and ground state.", "The crystal lies 16 meV per atom above another structure of this formula, a measured one (COD 2006166) in space group C2/c."]}, "run_times": {"this_property": ["HSE06 single point with band energies (30 atoms, 18 k-points, bands at 3 k-points): 87 s on 16 vCPUs (AMD EPYC).", "r²SCAN single point with independent-particle optics, 2 runs (30 atoms, 48 k-points): 12 s (1 k-point for the optics, 87 empty bands) and 4.2 min (121 empty bands) on 16 vCPUs (AMD EPYC).", "Together these used 94 vCPU-minutes."]}}